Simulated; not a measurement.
{"material": "amorphous In₅₇Ga₃₃Zn₁₀ oxide", "nominal_atomic_percent": {"Ga": 13.47, "In": 23.27, "O": 59.18, "Zn": 4.08}, "how_its_cells_were_made": "The learned potential PET-MAD-S 1.6 cooled 6 melts of about 100 atoms (starting temperature 2900 to 3500 K) at 64 to 78 K/ps, with its pressure corrected to DFT's, to 45% of their starting temperature, and then to 300 K in a few ps. VASP, in r²SCAN+rVV10 without spin, then relaxed each glass's atoms and volume at 0 K. Springs kept the hot anions from pairing. So fast a quench leaves more disorder than a real glass has, and the composition may really crystallise or unmix.", "cell": "Number 2 of 6. One cell's values scatter about the glass's.", "atoms_in_the_cell": {"Ga": 14, "In": 24, "O": 61, "Zn": 4}, "structure": {"method": "A learned potential's quench, last relaxed in r²SCAN+rVV10 by our DFT code.", "cubic_cell_side_angstrom": 10.913, "positions_angstrom": {"Ga": [[1.44, 4.94, 0.5], [3.32, 10.48, 0.87], [0.84, 5.49, 3.7], [0.3, 9.63, 6.14], [7.33, 8.64, 6.19], [6.91, 4.66, 4.91], [4.71, 0.85, 9.05], [9.67, 8.02, 3.73], [4.9, 2.08, 4.09], [7.2, 10.64, 8.8], [1.43, 4.17, 6.96], [2.99, 7.43, 0.77], [7.36, 1.83, 2.33], [1.89, 9.94, 8.95]], "In": [[6.81, 4.02, 0.16], [10.1, 0.05, 3.54], [6.93, 5.94, 8.16], [9.72, 6.25, 6.46], [2.33, 8.64, 3.73], [0.25, 9.47, 0.72], [3.81, 5.25, 3.22], [1.72, 2.01, 9.58], [1.61, 7.05, 8.35], [1.99, 1.59, 5.55], [9.8, 4.69, 9.37], [1.18, 2.2, 2.2], [7.75, 9.45, 0.95], [5.0, 8.44, 9.17], [9.97, 1.22, 7.61], [9.37, 1.45, 0.02], [5.5, 9.72, 3.53], [4.21, 2.44, 1.19], [9.25, 4.92, 2.0], [9.74, 8.67, 8.75], [3.89, 10.2, 6.5], [4.24, 6.85, 5.92], [9.84, 3.11, 4.77], [3.99, 4.92, 9.14]], "O": [[8.33, 4.34, 3.84], [2.85, 1.0, 2.01], [8.57, 1.53, 3.74], [0.08, 7.94, 6.98], [3.76, 9.49, 2.44], [1.97, 10.36, 5.63], [6.09, 3.13, 1.96], [2.47, 6.56, 4.41], [8.12, 9.44, 7.63], [8.59, 3.09, 1.04], [1.99, 3.15, 0.45], [0.54, 1.55, 4.09], [1.7, 10.87, 10.58], [6.69, 10.08, 5.26], [2.48, 3.57, 8.47], [10.57, 2.53, 9.46], [5.3, 10.22, 8.04], [9.4, 9.0, 10.75], [0.0, 3.83, 2.94], [3.69, 3.18, 3.18], [4.49, 0.72, 10.85], [3.09, 5.96, 7.38], [6.64, 9.41, 10.09], [0.31, 8.96, 4.3], [2.97, 0.72, 8.33], [8.62, 7.69, 5.23], [6.67, 8.46, 2.39], [2.46, 6.12, 10.34], [8.47, 2.22, 6.49], [1.57, 8.23, 1.71], [5.49, 4.29, 7.69], [0.13, 4.95, 5.4], [7.88, 5.13, 6.43], [10.28, 6.47, 3.06], [4.34, 6.53, 1.66], [7.82, 4.14, 9.2], [3.01, 8.76, 7.97], [5.45, 6.46, 9.57], [2.66, 3.66, 5.66], [5.84, 0.84, 3.14], [10.73, 0.64, 1.48], [4.16, 8.74, 5.0], [1.96, 5.39, 2.18], [0.42, 2.53, 6.65], [8.88, 0.43, 9.2], [8.94, 6.65, 8.49], [7.74, 0.58, 1.03], [7.59, 5.78, 0.98], [0.37, 10.46, 7.94], [6.01, 7.55, 6.99], [3.61, 8.88, 10.71], [9.35, 9.33, 2.5], [9.79, 10.79, 5.7], [4.83, 3.66, 10.53], [10.58, 5.21, 0.27], [5.39, 5.73, 4.55], [0.34, 5.32, 7.99], [0.83, 8.45, 9.66], [4.06, 1.2, 5.52], [6.38, 1.48, 8.7], [5.98, 3.07, 5.23]], "Zn": [[7.81, 0.72, 5.42], [7.07, 3.0, 7.65], [4.39, 3.52, 6.37], [6.18, 6.84, 1.56]]}}, "density": {"method": "The volume that VASP's r²SCAN+rVV10 gave after the learned potential's quench.", "known_error": "It was 4% from the measured density (root mean square) in 45 oxide glasses and dense films.", "g_per_cm3": 6.35}, "thermal_conductivity": {"method": "Calculated by the harmonic theory of Allen and Feldman, in r²SCAN+rVV10 without spin, by our plane-wave PAW DFT code. That relaxed the cell's atoms again at its volume, to 0.003 eV/Å, and found its force constants by perturbation theory, at 500 eV and Γ. They were interpolated to 4×4×4 wavevectors, with the long-ranged forces of the Born charges. A mode's diffusivity sums its couplings to the others by the heat flux, and we gave that sum's delta function a Gaussian's standard deviation of 0.98 meV, which is four spacings of the lower half of the modes. The modes have Bose–Einstein statistics, and the structure is frozen at every temperature. Anharmonicity, the long free paths of sound waves, any electrons' heat and a film's interfaces are left out.", "known_error": "It usually reads low, and it failed its check on films. For about 55 bulk oxide glasses at room temperature, it gave a median 0.8 of the measured value, and 0.65 to 1.1 for eight in ten. About a quarter of those were measured as diffusivities, which we multiplied by our own heat capacities. For 19 oxide and nitride films the median was 0.8 too, but that range was 0.5 to 1.6, and it predicted the changes between one laboratory's films no better than assuming none. In–Zn and In–Ga–Zn oxides read 0.45 to 0.75, and no oxide of Hf or Zr could be checked. Other temperatures are nearly unchecked, and the cold values can be much lower still, as Si₃N₄'s was at 100 K.", "at_300_k_w_per_m_k": 0.792, "along_x_y_and_z_at_300_k_w_per_m_k": [0.836, 0.757, 0.782], "by_temperature_w_per_m_k": {"100 K": 0.453, "150 K": 0.588, "200 K": 0.681, "250 K": 0.746, "300 K": 0.792, "400 K": 0.847, "500 K": 0.877, "600 K": 0.895}}, "dielectric_response": {"method": "Perturbation theory in r²SCAN+rVV10 by our DFT code, on a shifted 2×2×2 mesh, with the ions' part from the harmonic modes at Γ. One soft mode can dominate that part in a cell.", "known_error": "These weren't themselves checked against measurements. In 356 oxide cells both constants were a median 2% above those of a method in VASP, whose static constant erred by about 25% against measured oxides. That one was 1.6 to 1.8 times too high for five of nine films with much La or Zr, and only 0.4 to 0.6 of the four highest measured constants, those of Nb₂O₅, SrTa₂O₆, LaLuO₃ and a bismuth borate.", "electronic_dielectric_constant": 4.21, "static_dielectric_constant": 14.7, "mean_born_charges_e": {"Ga": 2.97, "In": 3.25, "O": -2.1, "Zn": 2.14}}, "run_times": ["r²SCAN+rVV10 relaxation, perturbation theory with a field and Allen–Feldman sums in our DFT code (103 atoms): 749 s on 16 vCPUs (AMD EPYC)."]}